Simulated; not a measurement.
{"formula": "CdCr2S4", "space_group": "Fd-3m", "property": "a U for most anions' p and metals' d shells, and the gap", "method": {"name": "ACBN0, starting from the crystal as relaxed in r²SCAN", "program": "Octopus 16.4; Quantum ESPRESSO 7.5", "run_in": "PBEsol+U by ACBN0", "as_run": ["Octopus calculated a U, less its J, for each shell below, from its own orbitals and occupations by ACBN0, self-consistently in PBEsol, starting from the ground state's magnetic order, without spin–orbit coupling and with no atom moved."], "by_quantity": ["band gap: PBEsol with ACBN0's U's"], "in_general": "ACBN0 gives most anions' p shells and most metals' filled or filling d shells a U, from their Hartree–Fock energy, self-consistently in PBEsol without spin–orbit coupling. Its orbitals aren't orthogonalised, which can change gaps by 1 eV. A magnet starts from its ground state's order, and its orbitals' states aren't searched. On 67 crystals, four magnetic, our tests missed measured gaps by 0.5 eV on average, and by up to 2.4. Octopus calculates the U's and the bands, and Quantum ESPRESSO checks the gap with the same U's. Our own scripts read the gaps from them."}, "notes": ["Octopus calculated a U, less its J, for each shell below, from its own orbitals and occupations by ACBN0, self-consistently in PBEsol, starting from the ground state's magnetic order, without spin–orbit coupling and with no atom moved.", "Hubbard U: Cd 4d 6.90, Cr 3d 2.66 and S 3p 3.98 eV. No other shell gets one. A state counts towards a U by its share on that shell, so the U is smaller, often by half, where the shell's band mixes with another.", "The band edges were sought on the k-mesh, and at the ground state's own edges and nearest valleys."], "structure": {"origin_choice": 2, "cell": {"a": 10.284}, "sites": [["Cd", "8a", 0.125, 0.125, 0.125], ["Cr", "16d", 0.5, 0.5, 0.5], ["S", "32e", 0.2652, 0.2652, 0.2652]], "relaxed_in": "r²SCAN", "starting_structure": "a measured one from the Crystallography Open Database"}, "values": {"band_gap_by_ACBN0_in_eV": 1.26, "mean_U_of_the_most_electronegative_anion's_p_shell_by_ACBN0_in_eV": 4.0}, "notes_on_the_results": {"notes": ["Band gap: those U's give 1.26 eV (Quantum ESPRESSO, which checks it, gives 1.26 eV). In plain PBEsol, on the same structure, the gap is 0.48 eV.", "Moments in those shells, with the ground state's in atomic spheres after them: Cr 3d 3.10 (2.81) μB."]}, "run_times": {"this_calculation": ["Octopus, PBEsol ACBN0 self-consistent DFT+U ground state with a second run without U (14 atoms, 2×2×2 k-mesh, 44×44×44 real-space grid, spin-polarised): 47 min on 16 vCPUs (AMD EPYC)."]}}